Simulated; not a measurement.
{"formula": "Sr2CoPtO6", "space_group": "P2_1/c", "property": "electric field gradients and quadrupole couplings", "method": {"name": "r²SCAN+U (U = 2.3 eV on Co)", "program": "dft", "known_error": "In our tests on 74 crystals, none a known magnet or with a U, 83 quadrupole couplings lay typically 10% from the measured ones, but small ones can be far off, and in four salts with nearly degenerate d orbitals Fe's Mössbauer splittings were mostly 1.6 to 3 times too large."}, "notes": ["The gradients are for atoms at rest. Vzz is the tensor's principal value of largest size. A coupling is the size of eQVzz/h, for the isotope's tabulated quadrupole moment Q (Stone, IAEA, INDC(NDS)-0833, 2021). A site's number counts its element's sites in the structure's order.", "Spin–orbit coupling is left out, which can move the gradients at and beside Pt. In our tests it moved some heavy elements' by next to nothing, and Bi's in Bi₂Se₃ by over half.", "The gradients are those of the magnetic state, whose order, uneven filling of the orbitals or slight distortion can give a site a gradient or an asymmetry that the structure's symmetry forbids. Where it makes a site's atoms differ, the largest is given. An NQR line leaves out the hyperfine field of that order, which would split it.", "The remaining notes are on the crystal's structure and ground state.", "The magnetic orders were compared without spin–orbit coupling, which is strong on Pt, and can change which is lowest.", "r²SCAN+U can choose the wrong magnetic order, or give one to a crystal that really has none."], "caution": "Some of these results are doubtful; see the notes after them.", "values": {"sites": {"Sr": {"Vzz_1e21_V_per_m2": 4.5, "asymmetry": 0.64, "isotope": "87Sr", "quadrupole_coupling_size_MHz": 33.2, "highest_NQR_line_MHz": 5.34}, "Co": {"Vzz_1e21_V_per_m2": 14.5, "asymmetry": 0.1, "Vzz_axis": "towards a neighbouring O", "isotope": "59Co", "quadrupole_coupling_size_MHz": 147, "highest_NQR_line_MHz": 31.4}, "Pt": {"Vzz_1e21_V_per_m2": null}, "O1": {"Vzz_1e21_V_per_m2": 12.5, "asymmetry": 0.04, "isotope": "17O", "quadrupole_coupling_size_MHz": 7.72, "highest_NQR_line_MHz": 2.31}, "O2": {"Vzz_1e21_V_per_m2": 13.0, "asymmetry": 0.12, "isotope": "17O", "quadrupole_coupling_size_MHz": 8.05, "highest_NQR_line_MHz": 2.41}, "O3": {"Vzz_1e21_V_per_m2": 12.9, "asymmetry": 0.22, "isotope": "17O", "quadrupole_coupling_size_MHz": 8.0, "highest_NQR_line_MHz": 2.38}}}, "structure": {"cell": {"a": 5.638, "b": 5.606, "c": 9.494, "beta": 126.03}, "sites": [["Sr", "4e", 0.2512, 0.021, 0.7499], ["Co", "2a", 0, 0, 0], ["Pt", "2d", 0.5, 0, 0.5], ["O", "4e", 0.1939, 0.0057, 0.2451], ["O", "4e", 0.2538, 0.7192, 0.027], ["O", "4e", 0.3098, 0.2253, 0.0277]], "relaxed_in": "r²SCAN+U (U = 2.3 eV on Co)", "starting_structure": "a calculated one from the Alexandria database"}, "ground_state": {"method": "r²SCAN+U", "program": "dft", "energy_above_hull_meV_per_atom": 26, "magnetic_order": "ferromagnetic", "kind_of_order_is_decided_in_this_method": false}, "notes_on_the_results": {"notes": ["In 10²¹ V/m², Vzz comes out as +7.44 (asymmetry 0.24) at Pt. That isn't given as a value, since it's what is left of large parts that cancel, on which our codes have disagreed.", "Among the atoms of Co, Vzz lies along 2 different directions.", "By Löwdin's projections, Co's d orbitals hold 6.91 electrons, and dxy + dx²−y² − (dxz + dyz)/2 − dz² is +0.63, with z along the axis of Vzz. These counts move charge from anions to cations, so they compare only between sites with like neighbours, and to about 0.03 electron. A positive imbalance makes Vzz more positive, but uneven p orbitals, which aren't counted, often outweigh it.", "At Sr, O1, O2 and O3, a coarser mesh of k-points may change the gradient by up to a quarter, or by 0.04 × 10²¹ V/m² where it is small.", "The remaining notes are on the crystal's structure and ground state.", "The electrons with a U may settle in several states, and this is the lowest that a search found in this cell.", "The crystal comes out as a metal with its U, which suits insulators: a U favours moments, and an order of charges or orbitals that would open a gap can be missed."]}, "run_times": {"this_property": ["r²SCAN+U single point with electric field gradients, 2 runs (20 atoms, spin-polarised): 78 s (378 k-points) and 2.4 min (768 k-points) on 16 vCPUs (AMD EPYC).", "r²SCAN+U single point (20 atoms, 448 k-points, spin-polarised): 2.1 min on 16 vCPUs (AMD EPYC).", "Together these used 92 vCPU-minutes."]}}